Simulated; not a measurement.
{"material": "amorphous Sb₁₉Ge₁₅Te₆₆", "family": "chalcogenide glasses", "design": {"Ge": 15, "As": 0, "Sb": 19, "Si": 0, "Ga": 0, "chalcogens": {"Te": 100}}, "nominal_atomic_percent": {"Sb": 19, "Ge": 15, "Te": 66.0}, "method": "A learned potential (a NEP fitted to r²SCAN-D3) cooled 16 melts of about 400 atoms from 1400 K at 0.5 K/ps in LAMMPS. The melts were cooled under 0.1 GPa, which was then released. The densities and neighbours are the potential's, at 300 K, over the 15 that stayed amorphous. The mean coordination counts an atom's neighbours, which lie within 1.18 times the sum of the covalent radii. The neighbours are counted in the same way. The rest are means over small cells, which the potential quenched faster. r²SCAN-D3 in the DFT code relaxed the atoms without spin, in a cell whose volume the potential had set, and HSE06 was run on the result. A gap lies between a cell's highest filled and lowest empty levels at Γ. The gap without tail states leaves about four orbitals per hundred atoms out of each band. The formation energy is from the elements' crystals, with no correction. The quench is many orders of magnitude faster than any real melt's, and the glass has no hydrogen or pores, so a deposited film may be denser or lighter. This composition may crystallise or unmix when it is really melted. In tests r²SCAN-D3 lowered the potential's resting cells by 20 to 75 meV/atom, so the potential's structures are approximate.", "check_against_measurements": {"summary": "This method's density was compared with 44 bulk chalcogenide glasses. It was 5% low on average and 12% low at worst, and a change between any two was off by 4.4% (root mean square). Between like glasses of one series it did no better than keeping the volume of an atom constant. The error follows the composition, for a reason that is unchecked. Ge–As–Se glasses with at most 25% Ge and at least 60% Se were 6 to 10% too light and GeS₂ 12%, while selenides with 33 to 40% Ge were within 2%, glasses with Ga within about 3%, and tellurides 0 to 5% too light. The number density is the same quantity over the known mean mass, so it has the same errors. No deposited film was compared, and nor was any gap, formation energy or coordination number.", "properties": {"density": {"bar": "met", "least_change_taken_as_resolved": "13%"}, "number density": {"bar": "met", "least_change_taken_as_resolved": "13%"}}}, "density_g_per_cm3": {"mean": 5.739, "standard_error": 0.014}, "atoms_per_nm3": {"mean": 29.23, "standard_error": 0.074}, "mean_coordination": {"mean": 2.922, "standard_error": 0.018}, "formation_energy_ev_per_atom": {"mean": 0.02, "standard_error": 0.003}, "r2scan_gap_ev": {"mean": 0.322, "standard_error": 0.046}, "r2scan_gap_without_tail_states_ev": {"mean": 0.879, "standard_error": 0.037}, "hse06_gap_ev": {"mean": 0.452, "standard_error": 0.07}, "hse06_gap_without_tail_states_ev": {"mean": 1.161, "standard_error": 0.038}, "each_glass_density_g_per_cm3": [5.812, 5.723, 5.752, 5.723, 5.671, 5.656, 5.84, 5.737, 5.757, 5.632, 5.722, 5.767, 5.789, 5.769, 5.74], "neighbours": {"Ge": {"Ge": {"number": 0.089, "distance_angstrom": 2.547}, "Sb": {"number": 0.031, "distance_angstrom": 2.787}, "Te": {"number": 3.676, "distance_angstrom": 2.718}}, "Sb": {"Ge": {"number": 0.025, "distance_angstrom": 2.787}, "Sb": {"number": 0.033, "distance_angstrom": 3.037}, "Te": {"number": 3.825, "distance_angstrom": 2.98}}, "Te": {"Ge": {"number": 0.835, "distance_angstrom": 2.718}, "Sb": {"number": 1.101, "distance_angstrom": 2.98}, "Te": {"number": 0.51, "distance_angstrom": 2.934}}}, "small_cells": {"asked": 6, "relaxed": 6, "with_hse06": 6, "whose_relaxation_ended_early": 0, "with_crystalline_order": 0}, "run_times": ["a learned potential's quench at 0.5 K/ps in LAMMPS, 4 melts to a run, 4 runs (400 atoms): 5,245 to 5,357 s each on 4 vCPUs (AMD EPYC).", "a learned potential's quench of 6 small cells in LAMMPS (82 atoms): 234 s on 4 vCPUs (AMD EPYC).", "r²SCAN-D3 relaxation, 6 runs (77 to 82 atoms): 87 to 337 s each on 16 vCPUs (AMD EPYC, Intel Xeon).", "r²SCAN-D3 single point, 6 runs (77 to 82 atoms): 9 to 18 s each on 16 vCPUs (AMD EPYC, Intel Xeon).", "HSE06 single point, 6 runs (77 to 82 atoms): 30 to 73 s each on 16 vCPUs (AMD EPYC, Intel Xeon)."]}